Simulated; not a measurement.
{"formula": "C16H14BN6Tl", "space_group": "P2_1", "property": "relaxed structure and formation energy", "method": {"name": "r²SCAN+rVV10", "program": "dft", "known_error": "On molecular and organic crystals with hydrogen in our tests, none with a Hubbard U, it put 14 formation energies 0.1 eV per atom below their measured enthalpies, and made volumes 5% too small, on average. Its competing phases and elements may have used any of our builds. Put on one zero, their energies agreed within 0.13 meV per atom in nine of ten, but about one magnetic run in fifty ended in another state."}, "notes": ["The values with spin–orbit coupling rest on a further run, with no atom moved. All the others leave it out.", "The hull is built from a list of measured and predicted phases of these elements, in the same method. Most of those were relaxed by a learned potential and then loosely by DFT, which in a few left the potential's cell as it was.", "Without spin–orbit coupling, which lowers free atoms of Tl, Pb, Bi and Po, the cohesive energy is too high.", "The formation energy leaves out zero-point energy, which matters with so much hydrogen.", "An organic compound can lie far above the hull and still keep, since its bonds change only over high barriers.", "The groups are judged by their atoms' distances, and leave out bonds to metals.", "A label such as C1 counts that element's sites, in the structure's order.", "Our list of phases has no other structure of this formula, so none was compared.", "The gap in r²SCAN+rVV10 is typically 20 to 30% too narrow, by our tests."], "values": {"formation_energy_eV_per_atom": 0.004, "energy_above_hull_meV_per_atom": 259, "cohesive_energy_eV_per_atom": 5.09, "band_gap_eV": 3.27, "gap_is_direct": false, "least_direct_gap_eV": 3.29, "density_g_per_cm3": 2.14, "volume_Å3_per_atom": 10.34, "magnetic_order": "none", "formation_energy_with_spin_orbit_eV_per_atom": 0.008, "band_gap_with_spin_orbit_eV": 3.24, "least_direct_gap_with_spin_orbit_eV": 3.26, "covalent_groups_of_non_metals_per_formula_unit": {"C16H14BN6": 1}, "dimensions_of_bonding": 1, "is_polar": true, "nearest_neighbours_Å": {"C–H": 1.08, "B–H": 1.21, "C–N": 1.34, "N–N": 1.34, "C–C": 1.38, "Tl–N": 2.64}, "neighbours": {"Tl": "3 N (1 at 2.64, 1 at 2.65 and 1 at 2.74 Å) [TlN₃ trigonal pyramid]", "B": "2 H at 1.21 Å (114° apart) and 2 N at 1.55 Å (N–B–N 110°)", "C1, C2, C4, C6, C14 and C16": "1 H at 1.08 to 1.09 Å, 1 N at 1.34 to 1.35 Å and 1 C at 1.38 to 1.39 Å (N–C–C 108 to 124°)", "C3, C5, C8, C9, C12 and C15": "1 H at 1.08 Å and 2 C at 1.38 to 1.41 Å (C–C–C 104 to 120°)", "C7 and C10": "3 C at 1.40 to 1.45 Å", "C11 and C13": "1 N at 1.35 Å and 2 C at 1.41 to 1.45 Å", "N1": "2 C at 1.34 Å (117° apart) and 1 Tl at 2.65 Å", "N2": "2 C at 1.34 Å (117° apart)", "N3 and N4": "1 N at 1.34 to 1.35 Å, 1 C at 1.35 Å (N–N–C 106 to 107°) and 1 Tl at 2.64 to 2.74 Å", "N5 and N6": "1 N at 1.34 to 1.35 Å, 1 C at 1.35 Å (N–N–C 110 to 111°) and 1 B at 1.55 Å", "H1, H2, H3, H4, H5, H6, H7, H8, H9, H11, H12 and H13": "1 C at 1.08 to 1.09 Å", "H10 and H14": "1 B at 1.21 Å"}, "lowest_mixture_of_other_formulas": [{"formula": "NH3", "space_group": "P2_13", "share_of_atoms": 0.474, "formation_energy_eV_per_atom": -0.365, "structure_is_from": "the Materials Project"}, {"formula": "C", "share_of_atoms": 0.414}, {"formula": "BN", "space_group": "P6_3/mmc", "share_of_atoms": 0.053, "formation_energy_eV_per_atom": -1.409, "structure_is_from": "the Materials Project"}, {"formula": "C3H6N6", "space_group": "P2_1/c", "share_of_atoms": 0.033, "formation_energy_eV_per_atom": -0.23}, {"formula": "Tl", "share_of_atoms": 0.026}], "energy_above_that_mixture_meV_per_atom": 259}, "structure": {"cell": {"a": 10.396, "b": 6.347, "c": 12.059, "beta": 98.89}, "sites": [["Tl", "2a", 0.2369, 0.0019, 0.2557], ["B", "2a", 0.4909, 0.2337, 0.7918], ["C", "2a", 0.0388, 0.2977, 0.9064], ["C", "2a", 0.0506, 0.525, 0.2033], ["C", "2a", 0.0522, 0.8927, 0.8364], ["C", "2a", 0.0763, 0.6755, 0.5745], ["C", "2a", 0.1443, 0.1768, 0.9521], ["C", "2a", 0.143, 0.3529, 0.6432], ["C", "2a", 0.152, 0.9671, 0.9181], ["C", "2a", 0.1648, 0.6751, 0.4996], ["C", "2a", 0.2349, 0.3377, 0.5718], ["C", "2a", 0.2479, 0.5022, 0.4971], ["C", "2a", 0.2574, 0.8317, 0.9688], ["C", "2a", 0.3066, 0.6452, 0.9284], ["C", "2a", 0.3455, 0.4923, 0.4228], ["C", "2a", 0.4053, 0.5851, 0.0128], ["C", "2a", 0.4429, 0.3387, 0.4212], ["C", "2a", 0.4871, 0.9075, 0.6602], ["N", "2a", 0.059, 0.7242, 0.1689], ["N", "2a", 0.0636, 0.5181, 0.6459], ["N", "2a", 0.3229, 0.8794, 0.0708], ["N", "2a", 0.3571, 0.6435, 0.3464], ["N", "2a", 0.4123, 0.7272, 0.0968], ["N", "2a", 0.4598, 0.5899, 0.2969], ["H", "2a", 0.0124, 0.8102, 0.5777], ["H", "2a", 0.0322, 0.4613, 0.9312], ["H", "2a", 0.0532, 0.7331, 0.8043], ["H", "2a", 0.1308, 0.47, 0.265], ["H", "2a", 0.133, 0.2259, 0.7016], ["H", "2a", 0.1686, 0.809, 0.4446], ["H", "2a", 0.2211, 0.2455, 0.0121], ["H", "2a", 0.2775, 0.568, 0.8488], ["H", "2a", 0.2966, 0.1996, 0.5755], ["H", "2a", 0.3868, 0.1655, 0.8082], ["H", "2a", 0.4042, 0.84, 0.6912], ["H", "2a", 0.4606, 0.1992, 0.4722], ["H", "2a", 0.4717, 0.4537, 0.0187], ["H", "2a", 0.4861, 0.4139, 0.7578]], "relaxed_in": "r²SCAN+rVV10", "before_relaxation": {"source": "a measured one from the Crystallography Open Database", "space_group": "P2_1", "cell": {"a": 10.454, "b": 6.374, "c": 12.338, "beta": 98.96}, "sites": [["Tl", "2a", 0.2368, 0, 0.2533], ["B", "2a", 0.494, 0.2265, 0.7929], ["C", "2a", 0.0426, 0.2977, 0.9076], ["C", "2a", 0.043, 0.5237, 0.2017], ["C", "2a", 0.0578, 0.8939, 0.8376], ["C", "2a", 0.0776, 0.6763, 0.5699], ["C", "2a", 0.1457, 0.1737, 0.953], ["C", "2a", 0.151, 0.3669, 0.6435], ["C", "2a", 0.1542, 0.967, 0.9208], ["C", "2a", 0.1629, 0.6753, 0.4946], ["C", "2a", 0.2389, 0.3504, 0.5739], ["C", "2a", 0.2488, 0.5007, 0.4959], ["C", "2a", 0.2597, 0.8293, 0.9711], ["C", "2a", 0.3128, 0.6517, 0.9283], ["C", "2a", 0.3454, 0.4907, 0.4201], ["C", "2a", 0.41, 0.5901, 0.0124], ["C", "2a", 0.4396, 0.3396, 0.419], ["C", "2a", 0.4925, 0.9049, 0.6613], ["N", "2a", 0.0535, 0.7265, 0.169], ["N", "2a", 0.0674, 0.5277, 0.6435], ["N", "2a", 0.3203, 0.8718, 0.0731], ["N", "2a", 0.3534, 0.6409, 0.3446], ["N", "2a", 0.4103, 0.7228, 0.0973], ["N", "2a", 0.4546, 0.5845, 0.2949], ["H", "2a", 0.0215, 0.7938, 0.569], ["H", "2a", 0.0394, 0.439, 0.9315], ["H", "2a", 0.0625, 0.7562, 0.809], ["H", "2a", 0.1099, 0.4684, 0.2552], ["H", "2a", 0.1483, 0.2581, 0.6957], ["H", "2a", 0.1642, 0.7869, 0.4438], ["H", "2a", 0.2114, 0.231, 0.0067], ["H", "2a", 0.2882, 0.5883, 0.8585], ["H", "2a", 0.2949, 0.2322, 0.5791], ["H", "2a", 0.403, 0.1727, 0.807], ["H", "2a", 0.42, 0.8351, 0.6825], ["H", "2a", 0.4541, 0.2179, 0.4636], ["H", "2a", 0.4666, 0.4741, 0.0103], ["H", "2a", 0.485, 0.3897, 0.761]]}}, "measured": ["Measured at 100 K: a = 10.454 Å, b = 6.374 Å, c = 12.338 Å and β = 98.96° (Davies et al., New Journal of Chemistry, 2003; COD 7050646). The relaxed volume is 3.2% smaller. In the measured cell, the relaxed fractional coordinates put every atom but H within 0.12 Å of its measured place, and every H within 0.28 Å. A measured place of H is often rough, above all where it was found with X-rays, which hardly see H and put it too near the atom that it is bonded to."], "notes_on_the_results": {"notes": ["DFT reaches this structure both by itself and after a learned potential has taken the relaxation's first steps. No distortion of lower symmetry was looked for, except any that an order of spins or orbitals brings, so the crystal may be unstable against one.", "The strongest bonds, judged by their lengths, form chains, and the shortest contact between those is N–H at 2.36 Å. Between atoms other than H it is N–N at 3.31 Å.", "The formation energy is relative to hcp Tl, α-rhombohedral B, graphite, N₂ molecules and H₂ molecules.", "No moments survive from a start with parallel spins.", "The band gap is indirect, from a point near k = (0.27, 0.35, 0.4) to a point near k = (0.32, 0.44, −0.01). At their nearest, the two edges' k-points lie 0.23 Å⁻¹ apart. The least direct gap lies at a point near k = (0.46, 0.44, 0.01). Here k is in the reciprocal axes of the conventional cell."]}, "run_times": {"relaxation_and_ground_state": ["The learned potential PET-MAD, first guess at the structure, which DFT may not use (76 atoms): 32 s on 4 vCPUs (Intel Xeon).", "r²SCAN+rVV10 single point, 3 runs (76 atoms, 12 k-points): from 11 s to 28 s (spin-polarised) on 16 vCPUs (AMD EPYC), summing to 66 s.", "r²SCAN+rVV10 relaxation, 3 runs (76 atoms): from 41 s (48 k-points, 2 steps) to 66 s (12 k-points, 14 steps) on 16 vCPUs (AMD EPYC), summing to 2.7 min.", "r²SCAN+rVV10 single point with band energies, 3 runs (76 atoms, 12 k-points): from 41 s (bands at 33 k-points) to 90 s (bands at 64 k-points) on 16 vCPUs (AMD EPYC), summing to 3.2 min.", "r²SCAN+rVV10+SOC single point with band energies (76 atoms, 12 k-points, bands at 15 k-points): 65 s on 16 vCPUs (AMD EPYC).", "Together these used 2.2 vCPU-hours."]}}